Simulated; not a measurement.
{"formula": "Hf2Nb4C3P3", "space_group": "C2/c", "property": "relaxed structure and formation energy", "method": {"name": "r²SCAN", "program": "dft", "known_error": "On compounds other than oxides and halides in our tests, it missed measured formation enthalpies by 0.06 eV per atom and volumes by 1.6% on average. Its competing phases and elements may have used any of our builds. Put on one zero, their energies agreed within 0.13 meV per atom in nine of ten, but about one magnetic run in fifty ended in another state."}, "notes": ["A learned potential took the relaxation's first steps, and DFT finished it. No distortion of lower symmetry was looked for, except any that an order of spins or orbitals brings, so the crystal may be unstable against one.", "The values with spin–orbit coupling rest on a further run, with no atom moved. All the others leave it out.", "The hull is built from a list of measured and predicted phases of these elements, in the same method. Most of those were relaxed by a learned potential and then loosely by DFT, which in a few left the potential's cell as it was.", "In our tests the cohesive energies of 22 transition metals missed by 0.4 eV per atom on average, and a compound carries its elements' errors in proportion.", "The states at the Fermi level are averaged over about 0.1 eV.", "A label such as Nb1 counts that element's sites, in the structure's order.", "Our list of phases has no other structure of this formula, so none was compared."], "values": {"formation_energy_eV_per_atom": -1.022, "energy_above_hull_meV_per_atom": 18, "cohesive_energy_eV_per_atom": 6.98, "band_gap_eV": 0.0, "states_at_fermi_level_per_eV_per_atom": 0.25, "unenhanced_sommerfeld_coefficient_mJ_per_K2_per_mol_of_atoms": 0.6, "density_g_per_cm3": 8.43, "volume_Å3_per_atom": 14.08, "magnetic_order": "none", "formation_energy_with_spin_orbit_eV_per_atom": -1.022, "band_gap_with_spin_orbit_eV": 0.0, "states_at_fermi_level_with_spin_orbit_per_eV_per_atom": 0.26, "dimensions_of_bonding": 3, "is_polar": false, "nearest_neighbours_Å": {"Nb–C": 2.24, "Hf–C": 2.28, "Nb–P": 2.59}, "neighbours": {"Hf": "3 C (2 at 2.28 and 1 at 2.29 Å), 3 P (2 at 2.60 and 1 at 2.61 Å), 8 Nb (2 at 3.07, 2 at 3.33 and 4 at 3.34 Å) and 2 Hf at 3.12 and 3.39 Å [HfC₃P₃ octahedron, angles 82 to 94°]", "Nb1 and Nb2": "3 C at 2.24 to 2.26 Å, 3 P at 2.59 to 2.60 Å, 6 Nb at 3.01 to 3.54 Å and 4 Hf at 3.07 to 3.34 Å [NbC₃P₃ octahedron, angles 79 to 96°]", "C1 and C2": "4 Nb at 2.24 to 2.26 Å and 2 Hf at 2.28 to 2.29 Å", "P1 and P2": "4 Nb at 2.59 to 2.60 Å and 2 Hf at 2.60 to 2.61 Å"}, "lowest_mixture_of_other_formulas": [{"formula": "Nb3CP2", "space_group": "P6_3/mmc", "share_of_atoms": 0.5, "formation_energy_eV_per_atom": -0.986, "structure_is_from": "our own calculations"}, {"formula": "HfC", "space_group": "Fm-3m", "share_of_atoms": 0.333, "formation_energy_eV_per_atom": -1.086, "structure_is_from": "the Materials Project"}, {"formula": "NbP", "space_group": "I4_1md", "share_of_atoms": 0.167, "formation_energy_eV_per_atom": -1.107, "structure_is_from": "the Materials Project"}], "energy_above_that_mixture_meV_per_atom": 18}, "structure": {"cell": {"a": 9.993, "b": 5.778, "c": 12.169, "beta": 105.87}, "sites": [["Hf", "8f", 0.048, 0.0829, 0.8949], ["Nb", "8f", 0.1162, 0.4164, 0.0989], ["Nb", "8f", 0.2173, 0.4167, 0.4011], ["C", "4c", 0.25, 0.25, 0], ["C", "8f", 0.0829, 0.2486, 0.5], ["P", "4e", 0, 0.5749, 0.25], ["P", "8f", 0.1711, 0.088, 0.25]], "relaxed_in": "r²SCAN", "before_relaxation": {"source": "a calculated one from the Open Quantum Materials Database", "space_group": "C2/c", "cell": {"a": 9.986, "b": 5.769, "c": 12.26, "beta": 105.74}, "sites": [["Hf", "8f", 0.0483, 0.0833, 0.8951], ["Nb", "8f", 0.1166, 0.416, 0.0992], ["Nb", "8f", 0.2174, 0.4162, 0.4007], ["C", "4c", 0.25, 0.25, 0], ["C", "8f", 0.0827, 0.2488, 0.4999], ["P", "4e", 0, 0.5749, 0.25], ["P", "8f", 0.1706, 0.0875, 0.2499]]}}, "notes_on_the_results": {"notes": ["Through its 3 C and 3 P, Hf shares a face with 1 Hf, edges with 1 Hf and 8 Nb, and corners with 1 Hf (Hf–C–Hf 180°) and 8 Nb. Through its 3 C and 3 P, each Nb shares a face with 1 Nb, edges with 4 Hf and 5 Nb, and corners with 4 Hf and 5 Nb (Nb–C/P–Nb 139 to 180°).", "The formation energy is relative to hcp Hf, bcc Nb, graphite and black P (measured enthalpies usually start from red P or else from white P, which lies higher).", "No lower state came from starting with parallel spins."]}, "run_times": {"relaxation_and_ground_state": ["The learned potential PET-MAD, first guess at the structure, which DFT may not use (24 atoms): 12 s on 4 vCPUs (Intel Xeon).", "r²SCAN single point, 5 runs (24 atoms): from 11 s (96 k-points, light settings) to 35 s (32 k-points, spin-polarised) on 16 vCPUs, summing to 95 s.", "r²SCAN relaxation (24 atoms, 144 k-points, 5 steps): 26 s on 16 vCPUs (Intel Xeon).", "r²SCAN single point with band energies (24 atoms, 144 k-points, bands at 219 k-points): 79 s on 16 vCPUs (Intel Xeon).", "r²SCAN single point with density of states (24 atoms, 64 k-points, 512-point k-mesh for the density of states): 44 s on 16 vCPUs (Intel Xeon).", "r²SCAN+SOC single point with density of states (24 atoms, 64 k-points, 512-point k-mesh for the density of states): 2.8 min on 16 vCPUs (Intel Xeon).", "Together these used 1.8 vCPU-hours."]}}